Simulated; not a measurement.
{"formula": "Cu3GaAl2Se6", "space_group": "C2", "property": "point defect", "of": {"defect": "Mg on Cu's site", "site": ["Cu", "4c", 0.1666, 0.75, 0.8328]}, "method": {"name": "HSE06 supercell at one k-point, with the atoms held where r²SCAN left them after a search in PBEsol, and corrected for its size", "program": "VASP 6.6.1, with our DFT code for the band gap and the permittivities, and pydefect 0.10.1 for the correction", "known_error": "Twenty donors' levels were 0.13 eV from measured ones on average, but the eight deeper than 0.1 eV were 0.3 off and the worst 1.2."}, "notes": ["Only the nearest neighbours are listed, so longer bonds may be left out.", "A shallow level's depth isn't the hybrid's own, since the model takes its mass and permittivity from the study in r²SCAN.", "The remaining notes are on the crystal's structure and ground state.", "r²SCAN puts Cu's and Ag's filled d levels too high, so such a compound's gap is typically 0.6 to 1.1 eV too narrow, and can close."], "caution": "Some of these results are doubtful; see the notes after them.", "values": {"host_band_gap_eV": 1.91, "stable_charges": [1, 0], "transition_levels": [{"charges": "+1/0", "above_valence_band_eV": 1.89, "below_conduction_band_eV": 0.02, "kind": "shallow donor"}]}, "structure": {"cell": {"a": 7.919, "b": 11.061, "c": 12.521, "beta": 108.43}, "sites": [["Cu", "2a", 0, 0, 0], ["Cu", "2b", 0, 0.2517, 0.5], ["Cu", "4c", 0.1665, 0.5008, 0.3336], ["Cu", "4c", 0.1666, 0.75, 0.8328], ["Ga", "4c", 0.1668, 0.2505, 0.8337], ["Al", "2a", 0, 0.5005, 0], ["Al", "2b", 0, 0.7507, 0.5], ["Al", "4c", 0.1669, 1.0006, 0.3334], ["Se", "4c", 0.0822, 0.6245, 0.1665], ["Se", "4c", 0.0814, 0.8758, 0.6656], ["Se", "4c", 0.0834, 0.3765, 0.6662], ["Se", "4c", 0.0845, 0.1244, 0.1669], ["Se", "4c", 0.25, 0.3762, 0.0013], ["Se", "4c", 0.2495, 0.626, 0.5011]], "relaxed_in": "r²SCAN", "starting_structure": "a guess, made by putting other elements into another crystal's structure, and relaxing or resizing it with learned potentials"}, "ground_state": {"method": "r²SCAN", "program": "our DFT code", "energy_above_hull_meV_per_atom": 1, "magnetic_order": "none"}, "notes_on_the_results": {"notes": ["Charges from +1 to −1 were calculated, in a supercell of 72 atoms whose images lie 11.1 Å apart. There, at one mean-value k-point, away from Γ, VASP relaxed eleven defect structures with PBEsol, and then, with r²SCAN, the best at each charge that the defect held. A relaxation stops, often at its first step in the second functional, once it is predicted to gain under 4 meV more in the first or 8 meV in the second, and that gain is counted. One that runs out of steps may have up to 50 meV left. The size correction (after Kumagai and Oba) uses a static permittivity of 9.6 to 10.1 by axis. Of three sites it is on the one that is lowest at a charge of +1, by 0.00 and 0.00 eV in PBEsol. Its other charges were started only there, and on another site its levels may differ. Of the four sites that Cu has, only three were calculated.", "VASP then ran HSE06 on four of the defect's structures and on the perfect cell, with the atoms held. Those are the states that were stable in r²SCAN or might become so, and the hybrid hasn't tested any other charge. The valence-band top is the perfect cell's highest level, moved by r²SCAN's step from its k-point to the true top, and the gap of 1.9 eV is HSE06's by our DFT code.", "As the Fermi level rises through the gap, the defect's charge goes from +1 to 0. (+1/0) is shallow: no deeper state of its electron was found, and a hydrogen-like model with a calculated band mass of 0.16 free-electron masses binds it by roughly 0.022 eV. No negative state was found to be stable in the gap (though the crossing (+1/−1) lies only 0.11 eV inside the conduction band).", "Counting from the valence-band top, the study from r²SCAN's energies, in the same gap, has (+1/0) shallow, about 0.022 eV from the conduction-band bottom by a hydrogen-like model.", "At a charge of +1, it has 4 Se at 2.53 Å, where Cu had 4 Se at 2.42 Å.", "At a charge of −1 the extra electrons spread widely from each of the search's usual starting structures that settled in PBEsol, whose conduction band lies too low. So four distorted starting structures were relaxed again at a k-point where that band lies 0.26 eV higher. The lowest structure that kept those electrons localised was relaxed in r²SCAN at the usual k-point, and kept them there too.", "These further numbers aren't settled. Another state at a charge of 0 isn't counted, since some of the charge is in a band. If it is counted, then by HSE06's own states, at +1, 0 and −1, (+1/0) lies 0.46 eV inside the conduction band. The energy of so spread an electron depends on the cell. At its one k-point, the perfect crystal's lowest empty level lies 0.74 eV above the conduction-band bottom, and the electron gains up to 0.08 eV by exchange with itself."]}, "run_times": {"this_property": ["Our DFT code, r²SCAN single point (24 atoms, 24 k-points): 23 s on 4 vCPUs (AMD EPYC).", "Our DFT code, HSE06 single point with band energies (24 atoms, 45 k-points, bands at 1 k-point): 8.0 min on 32 vCPUs (AMD EPYC).", "Our DFT code, r²SCAN single point with band energies (24 atoms, 45 k-points, bands at 4 k-points): 18 s on 16 vCPUs (AMD EPYC).", "Our DFT code, r²SCAN DFPT Γ-point phonons, permittivity and Born charges with their ground state (24 atoms, 45 k-points, 192-point k-mesh for the density and further k-points of its own for the field's response): 12 min on 16 vCPUs (AMD EPYC).", "pydefect, finite-size charge corrections, 16 runs: 2 to 4 s each on 4 vCPUs, summing to 44 s.", "Its runs, timed or not, include those on the perfect crystal, and the semilocal search for the defect's structures."]}}